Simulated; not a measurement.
{"formula": "Sr2RhAs2", "space_group": "C2/m", "property": "electric field gradients and quadrupole couplings", "method": {"name": "r²SCAN+rVV10", "program": "dft", "known_error": "In our tests on 74 crystals, 83 quadrupole couplings of various elements lay typically 10% from the measured ones, and within 25% four times in five, though small ones can be far off."}, "notes": ["The gradients are for atoms at rest. Vzz is the tensor's principal value of largest size. A coupling is the size of eQVzz/h, for the isotope's tabulated quadrupole moment Q (Stone, IAEA, INDC(NDS)-0833, 2021). A site's number counts its element's sites in the structure's order."], "caution": "Some of these results are doubtful; see the notes after them.", "values": {"sites": {"Sr1": {"Vzz_1e21_V_per_m2": 4.38, "asymmetry": 0.39, "isotope": "87Sr", "quadrupole_coupling_size_MHz": 32.3, "highest_NQR_line_MHz": 5.32}, "Sr2": {"Vzz_1e21_V_per_m2": -3.75, "asymmetry": 0.38, "isotope": "87Sr", "quadrupole_coupling_size_MHz": 27.6, "highest_NQR_line_MHz": 4.55}, "Rh": {"Vzz_1e21_V_per_m2": 3.12, "asymmetry": 0.93}, "As1": {"Vzz_1e21_V_per_m2": 9.66, "asymmetry": 0.33, "Vzz_axis": "at 85° to its shortest bond (to Rh)", "isotope": "75As", "quadrupole_coupling_size_MHz": 72.6, "highest_NQR_line_MHz": 37.0}, "As2": {"Vzz_1e21_V_per_m2": 7.77, "asymmetry": 0.11, "Vzz_axis": "towards a neighbouring Rh", "isotope": "75As", "quadrupole_coupling_size_MHz": 58.4, "highest_NQR_line_MHz": 29.3}}}, "structure": {"cell": {"a": 11.549, "b": 4.267, "c": 11.529, "beta": 120.04}, "sites": [["Sr", "4i", 0.0105, 0, 0.1551], ["Sr", "4i", 0.1666, 0, 0.6052], ["Rh", "4i", 0.2962, 0, 0.1434], ["As", "4i", 0.3145, 0, 0.9295], ["As", "4i", 0.4745, 0, 0.6479]], "relaxed_in": "r²SCAN+rVV10", "starting_structure": "a calculated one from the Alexandria database"}, "ground_state": {"method": "r²SCAN+rVV10", "program": "dft", "energy_above_hull_meV_per_atom": 106, "magnetic_order": "none"}, "notes_on_the_results": {"notes": ["By Löwdin's projections, As1's p orbital along the axis of Vzz holds 1.13 electrons, and the two across it 1.22 each on average; As2's p orbital along the axis of Vzz holds 1.23 electrons, and the two across it 1.33 each on average. These counts move charge from anions to cations, so they compare only between sites with like neighbours, and to about 0.03 electron. In our tests an imbalance of under 0.2 electron followed the gradient poorly.", "At Sr1, Sr2 and Rh, a coarser mesh of k-points may change the gradient by up to a quarter, or by 0.04 × 10²¹ V/m² where it is small.", "Where the asymmetry is near 1, Vzz's sign and axis say little."]}, "run_times": {"this_property": ["r²SCAN+rVV10 single point with electric field gradients, 2 runs (10 atoms): 19 s (882 k-points) and 63 s (1,680 k-points) on 16 vCPUs.", "r²SCAN+rVV10 single point (10 atoms, 432 k-points): 37 s on 16 vCPUs (Intel Xeon).", "Together these used 32 vCPU-minutes."]}}